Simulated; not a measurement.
{"formula": "Rb2UO2Cl4·2H2O", "space_group": "P-1", "property": "elastic stiffness", "method": {"name": "r²SCAN, from the stresses under strains of about 1% with the atoms relaxed, at 0 K", "program": "dft", "known_error": "In our tests of r²SCAN on semiconductors and insulators without moments, the bulk modulus was typically 6% from the measured one (167 crystals), and the shear modulus 4%, mostly too high (57)."}, "notes": ["The constants are the independent ones, in Voigt's notation, with x along a and y in the plane of a and b.", "The first three moduli are a polycrystal's, as Hill's means of Reuss's and Voigt's bounds, and they give the sound speeds and the Debye temperature. The hydrostatic bulk modulus is a single crystal's, in the limit of zero pressure. The minimum conductivity is Cahill's estimate of what vibrations alone would carry in the same solid fully disordered, at high temperature, and isn't the crystal's.", "An elastically stable crystal can still have unstable vibrations.", "The values leave out spin–orbit coupling.", "The remaining notes are on the crystal's structure and ground state.", "Where empty 5f levels set the gap, that in r²SCAN can be far narrower than a hybrid functional's, and we haven't tested it against measurement.", "With spin–orbit coupling a gap in r²SCAN is usually too narrow, so it needn't be nearer the real one than the gap without."], "caution": "Some of these results are doubtful; see the notes after them.", "structure": {"cell": {"a": 6.834, "b": 6.916, "c": 7.444, "alpha": 91.94, "beta": 100.98, "gamma": 118.91}, "sites": [["Rb", "2i", 0.4301, 0.7588, 0.2571], ["U", "1a", 0, 0, 0], ["O", "2i", 0.2497, 0.9836, 0.9882], ["O", "2i", 0.2502, 0.7701, 0.5767], ["H", "2i", 0.1017, 0.7586, 0.5691], ["H", "2i", 0.2536, 0.6684, 0.6615], ["Cl", "2i", 0.1692, 0.3831, 0.8588], ["Cl", "2i", 0.2074, 0.2236, 0.3431]], "relaxed_in": "r²SCAN", "starting_structure": "a measured one from the Crystallography Open Database"}, "values": {"bulk_modulus_GPa": 15.2, "shear_modulus_GPa": 5.3, "young_modulus_GPa": 14.4, "poisson_ratio": 0.34, "elastically_stable": true, "elastic_constants_GPa": {"C11": 23.6, "C12": 8.0, "C13": 13.6, "C22": 23.2, "C23": 12.6, "C33": 24.6, "C44": 7.0, "C55": 8.1, "C66": 4.2, "C14": -3.6, "C15": -0.5, "C16": -0.2, "C24": 0.0, "C25": 2.2, "C26": 0.8, "C34": -1.0, "C35": -1.3, "C36": -0.7, "C45": -0.3, "C46": -0.2, "C56": -3.1}, "density_g_per_cm3": 3.44, "hydrostatic_bulk_modulus_GPa": 14.8, "bulk_modulus_bounds_GPa": [14.8, 15.5], "shear_modulus_bounds_GPa": [4.4, 6.3], "universal_anisotropy_index": 2.3, "bulk_over_shear_modulus": 2.84, "young_moduli_along_x_y_z_GPa": [14.6, 13.8, 12.1], "linear_compressibilities_along_x_y_z_per_TPa": [29.2, 28.2, 10.2], "longitudinal_sound_speed_km_per_s": 2.55, "transverse_sound_speed_km_per_s": 1.25, "mean_sound_speed_km_per_s": 1.4, "debye_temperature_K": 154, "minimum_lattice_thermal_conductivity_W_per_m_K": 0.38}, "ground_state": {"method": "r²SCAN", "program": "dft", "energy_above_hull_meV_per_atom": 0, "magnetic_order": "none"}, "notes_on_the_results": {"notes": ["The crystal is so anisotropic that its polycrystal's shear modulus, and what follows from that, is only a rough guide."]}, "run_times": {"this_property": ["r²SCAN relaxation in a fixed cell for the elastic constants, 13 runs (15 atoms, 80 k-points): from 22 s (2 steps) to 76 s (8 steps) on 16 vCPUs (AMD EPYC), summing to 12 min."]}}